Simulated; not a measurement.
{"subject": "Diffusion of one Mn adatom on bare WC(0001), ending in W", "series": ["Adatoms on bare WC(0001), ending in W, in which the adatom changes", "Mn adatoms on bare faces of compounds and semiconductors, in which the substrate changes"], "substrate": "The cell has W₄₈C₃₆ and one adatom, in 10.07 × 10.07 Å at 120°, and is 24.0 Å high. The slab was cut from the bulk crystal, with 7 atomic layers, and W outermost on both sides. The lowest 3 are held at the bulk's places. Its lattice constants are r²SCAN+rVV10's. The clean slab was relaxed in each semilocal method, also from one random shake, which found nothing lower by over 0.02 eV.", "method": {"r²SCAN+rVV10": "Plane-wave PAW in the DFT code, with a cutoff of 510 eV (the middle of a smooth one), 3 × 3 k-points centred on Γ, Gaussian smearing of 0.15 eV extrapolated to zero, and a dipole correction. Spin is collinear, with a free moment. Each site and saddle is converged to 0.03 eV/Å on DFT's own forces, and each saddle's DFT curvature along its path is negative or nearly zero, unless a doubt says otherwise. Forces had an SCF tolerance of 1e-6 eV an atom, which is looser than the default. Each energy had the default, and the program's search for lower electronic states.", "rev-vdW-DF2": "Converged in the same way in the same cell, with a cutoff of 420 eV. r²SCAN+rVV10's points didn't give its barriers, so it had a search of its own, from those paths.", "RPBE": "Converged in the same way in the same cell, with a cutoff of 420 eV. r²SCAN+rVV10's points didn't give its barriers, so it had a search of its own, from those paths.", "search": "The learned potential PET-OMat-S v1.0.0, corrected to this case's 26 r²SCAN+rVV10 points, proposed the structures. From 6 unlike places it found 1 site and traced 2 paths between sites. Exchange with the surface's atoms isn't covered. Every energy here is DFT's, but which sites a saddle joins, and the stability of each point in other directions, rest on that corrected potential.", "left_out": "The energies have no zero-point or thermal part, and no spin–orbit coupling. The cell is neutral, and the surface has no defects but those named."}, "known_errors": ["Against 87 measured barriers on flat faces, mostly of metals, r²SCAN+rVV10's median error is 26% (0.08 eV), more often too high than too low, which misses our mark of 20%. Between cases that share an adatom or a substrate and differ by over 0.1 eV, it has the right order in 169 of 186 pairs, with a mean error of 47% of the mean difference. The measurements have errors too, and those of different laboratories sometimes differ severalfold. Only 9 of them aren't on metals (Ge(001), Si(001), TiO2(110), graphene), and there the median error is 31% (0.09 eV), or 26% in PBEsol.", "Against 26 measured adsorption energies of metal atoms, nearly all on metals, r²SCAN+rVV10's median error is 26% (0.53 eV; always guessing the measured median gives 15%), and it binds too strongly in 21. That misses our mark of 10%.", "A harder search from other starts, begun on another potential, was made for 19 random cases of this sort (4 slower ones, on the less symmetric faces above all, had not ended, and may do worse). It changed 1 of 18 barriers by over 0.03 eV (+0.12 eV), and 3 more had a value in only one of the searches. Rearranged structures are only met by chance, and it met one over 0.1 eV below the usual search's lowest in 4 of those cases. In one its lowest site was 0.1 eV (3%) lower.", "Thicker or wider slabs of this sort weren't tried with an adatom."], "meanings": "An adsorption energy is from the clean slab and the free atom, and is negative where the atom binds. A barrier for hopping is the highest saddle on the lowest route that was found from the adatom's lowest site to a copy of it, less that site's energy. A structure counts as rearranged, and not as a site, if an atom of the slab has left its place, or if the adatom lies over 2 Å below where it would touch the slab from above (by covalent radii).", "energies_eV": {"barrier for hopping, in the easiest direction": {"r²SCAN+rVV10": 0.109, "rev-vdW-DF2": 0.204, "RPBE": 0.109}, "adsorption energy": {"r²SCAN+rVV10": -3.061, "rev-vdW-DF2": -3.072, "RPBE": -2.555}}, "agreement_between_methods": ["The barrier for hopping spans 0.095 eV among these 3 methods, or 68% of their mean size.", "The adsorption energy spans 0.517 eV among these 3 methods, or 18% of their mean size.", "They agree on the sign of each energy that more than one of them gives."], "rates_per_second": {"about": "At 25, 100, 250 and 400 °C, for crossing one copy of that saddle from the site that its barrier counts from, by transition-state theory with no tunnelling or recrossing. Every method takes r²SCAN+rVV10's prefactors, which treat the adatom alone, on a held slab, as a quantum harmonic oscillator. The prefactors haven't been checked against measurements, and an error of 0.1 eV in a barrier changes a rate 49-fold at 25 °C and 5.6-fold at 400 °C.", "hopping, in the easiest direction": {"prefactor": "1.3e12, 1.3e12, 1.3e12, 1.3e12 (from vibrations of 1.2, 3.1 and 6.2 THz at the site, and 2.9 and 6.0 THz across the saddle)", "note": "The barrier is under 3 kT from 250 °C in r²SCAN+rVV10 and RPBE. The motion is then no longer by separate hops, and the rate is only a scale.", "r²SCAN+rVV10": "1.8e10, 4.3e10, 1.1e11, 1.9e11", "rev-vdW-DF2": "4.5e8, 2.2e9, 1.4e10, 3.7e10", "RPBE": "1.8e10, 4.3e10, 1.1e11, 1.9e11", "fastest_over_slowest": "40, 19, 8.2, 5.1"}}, "routes_in_r²SCAN+rVV10": {"barrier for hopping, in the easiest direction": "Routes of this height span the whole plane. On the corrected potential one of them has 2 moves, of 1.9 and 1.0 Å, and advances by (-2.5, 1.5) Å."}, "sites_and_saddles_in_r²SCAN+rVV10": {"lowest site": {"nearest_neighbours_A": "2 W at 2.58, 1 W at 3.08", "height_over_the_clean_slab's_outermost_atom_A": 2.08, "most_displaced_atom_of_the_slab": "W, by 0.06 Å", "adatom's_Bader_charge_e": 0.28, "adatom's_Hirshfeld_moment_muB": 4.22, "cell's_moment_muB": 3.91, "change_in_the_work_function_eV": -1.04, "atoms_around_the_adatom_A": "Mn 0.00 0.00 0.00; W -1.44 -0.54 -2.08; W 1.19 0.97 -2.08; W 1.15 -1.98 -2.06; W -1.38 2.39 -2.06; C 0.30 -0.51 -3.41; C -2.22 0.95 -3.43; C 0.29 2.40 -3.43"}, "saddle of the hop": {"energy_over_the_lowest_site_eV": 0.109, "nearest_neighbours_A": "1 W at 2.54, 1 W at 2.80, 1 W at 2.81", "height_over_the_clean_slab's_outermost_atom_A": 2.1, "most_displaced_atom_of_the_slab": "W, by 0.05 Å", "adatom's_Bader_charge_e": 0.29, "adatom's_Hirshfeld_moment_muB": 4.3, "cell's_moment_muB": 4.06, "change_in_the_work_function_eV": -1.03, "adatom's_rough_share_of_the_motion_along_the_path": 0.98, "atoms_around_the_adatom_A": "Mn 0.00 0.00 0.00; W -0.73 -1.24 -2.09; W 1.85 0.27 -2.09; W -0.70 1.74 -2.09; C 0.98 -1.19 -3.43; C -1.54 0.26 -3.43; W 1.83 -2.66 -2.08; W -3.23 0.26 -2.08; C 0.98 1.71 -3.44"}}, "in_the_other_searches": {"rev-vdW-DF2": {"lowest site": {"nearest_neighbours_A": "3 W at 2.55", "size_of_the_adatom's_moment_muB": 3.17}, "saddle of the easiest hop": {"nearest_neighbours_A": "1 W at 2.51, 2 W at 2.73", "size_of_the_adatom's_moment_muB": 3.88}}, "RPBE": {"lowest site": {"nearest_neighbours_A": "2 W at 2.59, 1 W at 2.89", "size_of_the_adatom's_moment_muB": 3.86}, "saddle of the easiest hop": {"nearest_neighbours_A": "1 W at 2.54, 2 W at 2.81", "size_of_the_adatom's_moment_muB": 4.04}}}, "clean_surface": {"work_function_eV": {"r²SCAN+rVV10": 5.18, "rev-vdW-DF2": 5.11, "RPBE": 4.81}, "top_layer's_d_band_centre_from_the_Fermi_level_eV": {"r²SCAN+rVV10": {"W": 0.45}}}, "free_atom": {"moment_muB": {"r²SCAN+rVV10": 5.0, "rev-vdW-DF2": 5.0, "RPBE": 5.0}}, "notes_on_the_results": {"doubts": ["The methods give the adatom unlike spins at its lowest site, with 4.2 μB in r²SCAN+rVV10, 3.2 μB in rev-vdW-DF2 and 3.9 μB in RPBE."]}, "run_times": ["r²SCAN+rVV10 relaxation of a clean slab (84 atoms): 477 s on 16 vCPUs (Intel Xeon).", "search for sites and paths on the learned potential PET-OMat-S v1.0.0 (85 atoms): 72 s on 8 vCPUs (Intel Xeon).", "r²SCAN+rVV10 single points that steer the search in the DFT code, 5 runs (85 atoms): 12 to 22 s each on one H100.", "search for sites and paths on the learned potential PET-OMat-S v1.0.0, corrected to the DFT points so far, 9 runs (85 atoms): 76 to 350 s each on 8 vCPUs (AMD EPYC, Intel Xeon).", "r²SCAN+rVV10 points that settle a minimum, and its search for lower states, in the DFT code (85 atoms): 43 s on one H100.", "r²SCAN+rVV10 points that settle a saddle, and its search for lower states, in the DFT code, 2 runs (85 atoms): 62 to 72 s each on one H100.", "r²SCAN+rVV10 single point of a clean slab, with the search for lower states, in the DFT code (84 atoms): 702 s on 16 vCPUs (AMD EPYC 9755).", "r²SCAN+rVV10 states of a free atom in the DFT code (1 atoms): 39 s on 8 vCPUs (AMD EPYC).", "r²SCAN+rVV10 single points for the adatom's vibrations in the DFT code, 2 runs (85 atoms): 31 to 34 s each on one H100.", "rev-vdW-DF2 relaxation of a clean slab, 2 runs (84 atoms): 36 to 369 s each on 16 vCPUs (AMD EPYC).", "rev-vdW-DF2 single point of a clean slab, with the search for lower states, in the DFT code (84 atoms): 295 s on 16 vCPUs (AMD EPYC).", "rev-vdW-DF2 states of a free atom in the DFT code (1 atoms): 22 s on 8 vCPUs (AMD EPYC).", "rev-vdW-DF2 points that settle a minimum, and its search for lower states, in the DFT code (85 atoms): 52 s on one H100.", "rev-vdW-DF2 points that settle a saddle, and its search for lower states, in the DFT code, 2 runs (85 atoms): 48 to 88 s each on one H100.", "rev-vdW-DF2 single points that steer the search in the DFT code (85 atoms): 18 s on one H100.", "RPBE relaxation of a clean slab, 2 runs (84 atoms): 22 to 275 s each on 16 vCPUs (AMD EPYC).", "RPBE single point of a clean slab, with the search for lower states, in the DFT code (84 atoms): 259 s on 16 vCPUs (AMD EPYC).", "RPBE states of a free atom in the DFT code (1 atoms): 13 s on 8 vCPUs (AMD EPYC).", "RPBE points that settle a minimum, and its search for lower states, in the DFT code, 2 runs (85 atoms): 34 to 90 s each on one H100.", "RPBE points that settle a saddle, and its search for lower states, in the DFT code, 6 runs (85 atoms): 41 to 73 s each on one H100.", "RPBE single points that steer the search in the DFT code (85 atoms): 18 s on one H100."]}